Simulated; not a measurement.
{"fragment": "Rh(C2H4)2(acac)", "formula": "RhC9H15O2", "abbreviations": {"acac": "acetylacetonate, C5H7O2"}, "face": "Rh(111)", "about": "Part of a network of reactions for the thermal atomic layer deposition of Rh on itself. The slab was cut from the crystal at rev-vdW-DF2's lattice (a = 3.811 Å), and is 6.6 Å thick, with its lowest 50% of atoms held. In rev-vdW-DF2's tests of this slab with Cl, CO and an adatom, a finer k-mesh than the energies' moved an energy of adsorption by up to 0.01 eV (0.6%), a wider cell (where the site was the same) by 0.04 eV (2.1%), and more held layers by 0.06 eV (3.0%), where the percentages are of those energies' mean size. The clean slab has no moment in rev-vdW-DF2, but r²SCAN+rVV10 has a magnetic state that is 3 meV an atom lower, which isn't used.", "method": "Plane-wave PAW DFT. rev-vdW-DF2 made the structures and vibrations, from starts that learned potentials proposed, and r²SCAN+rVV10, optB88-vdW and RPBE are single points on those structures. optB88-vdW is close kin to rev-vdW-DF2, so their agreement shows little, and RPBE has no dispersion, so it binds large fragments too weakly. A star marks what is adsorbed. Each fragment is alone in its cell on a clean face, where a film that grows is crowded and rough. Energies are electronic, with no zero-point energy unless they say so. The slab is Rh100, with its lowest 50 atoms held, in a cell of 1.57 nm² by 25 Å, with a dipole correction. Its k-mesh is 2×2 shifted for structures and 3×3 for energies, which are extrapolated from a Gaussian smearing of 0.2 eV. Each energy had a search for lower electronic states. rev-vdW-DF2's also tested for a magnet, and the other methods have spin only where it found one. Free molecules and solids were relaxed in rev-vdW-DF2 too, in cells and meshes of their own, and each method has one cutoff for them and the slab. Atoms count as bonded within 1.22 times the sum of their covalent radii plus 0.1 Å, and hollows of different stacking aren't told apart. Wavenumbers are with the slab held still, so by the reduced mass the stretch of a bond to one of its atoms is too low, by up to about half where that atom is much the lighter.", "search": "The learned potential PET-MAD relaxed 112 starts, which were made by bringing the free molecule down onto the face, and as that could put its centre on the slab, 72 more that were docked. It then tried 96 changes to the lowest. Another learned potential relaxed 144 more starts. DFT relaxed 4 of the proposed structures. Its metal stayed off the slab. ", "known_errors": ["Against 9 binding energies of H, O and small molecules on Ru, Rh and Ir, derived from measurements, the mean absolute error was 0.33 eV (29% of the mean size) in rev-vdW-DF2, 0.49 (43%) in r²SCAN+rVV10, 0.33 (29%) in optB88-vdW and 0.29 (25%) in RPBE. In rev-vdW-DF2, all of them were too strong. RPBE's error is mostly that of NH₃ and two alkanes, which it binds too weakly or not at all. In rev-vdW-DF2, 7 differences between them of over 0.2 eV (0.61 on average) were 25% off, and 100% had the right sign. So rev-vdW-DF2 missed our pass mark (0.2 eV and 25%, with differences under 50% off and 85% right in sign). Trends between faces are barely tested. No measured case had a halogen, a precursor or a large ligand, or was on Mo or a compound.", "In all 26 whole reactions that were checked against tabulated enthalpies (of metal halides, carbonyls and RuO₄), all four methods put the way from the gaseous precursor to the film too far uphill, by a mean 1.6 to 1.9 eV a molecule (47% to 57% of the mean size). Their spread doesn't show this error, and how it's shared among the steps is unknown.", "A random 75 early fragments were searched again, about three times as hard and from another seed. In rev-vdW-DF2 that found a state over 0.1 eV lower (3% of a mean formation energy) in 6 of them, by at most 0.8 eV. The larger ones among them had had about 50 to 65 starts on PET-MAD, where later ones have 112."], "first_starts_that_became_something_else_on_PET-MAD": {"RhH(CH2CH)(C2H4)(acac)*": 8, "Rh(CH2CH)(C2H4)(acac)* + H*": 4}, "adsorption_energy_eV": {"reaction": "Rh(C2H4)2(acac)(g) → Rh(C2H4)2(acac)*", "rev-vdW-DF2": -2.46, "r²SCAN+rVV10": -3.12, "optB88-vdW": -2.48, "RPBE": 0.47, "range": "3.59 eV, 168% of their mean size (0.66 eV without RPBE)", "signs": "differ, but only by RPBE's"}, "formation_energy_eV": {"reaction": "Rh(solid) + 9 CH4(g) + 2 H2O(g) → Rh(C2H4)2(acac)* + 12.5 H2(g)", "rev-vdW-DF2": 7.63, "r²SCAN+rVV10": 8.03, "optB88-vdW": 7.36, "RPBE": 11.74, "range": "4.38 eV, 50% of their mean size (0.67 eV without RPBE)", "signs": "agree"}, "desorption": {"about": "Whole, by detailed balance with an ideal gas, assuming that every collision sticks with no barrier, on 15 sites a nm². It may react sooner. The adsorbate's atoms vibrate harmonically on a rigid slab, with imaginary modes and those under 50 cm⁻¹ raised to that, which understates the entropy of what is loosely bound.", "°C": [200, 300, 400], "rev-vdW-DF2_zero_point_change_on_adsorbing_eV": -0.06, "free_energy_of_adsorption_at_10_Pa_eV": {"rev-vdW-DF2": [-0.93, -0.6, -0.28], "r²SCAN+rVV10": [-1.58, -1.25, -0.93], "optB88-vdW": [-0.95, -0.62, -0.3]}, "log10_rate_constant_per_s": {"rev-vdW-DF2": [-6.2, -1.6, 1.6], "r²SCAN+rVV10": [-13.2, -7.4, -3.3], "optB88-vdW": [-6.4, -1.8, 1.4], "range": [7.0, 5.8, 4.9]}, "unbound_at_this_structure_or_too_weakly_bound_for_a_rate_in": ["RPBE"]}, "in_rev-vdW-DF2": {"bonded": "Rh to 2 Rh; C to 1 Rh (×3); O to 1 Rh (×2)", "bonds_to_the_slab_Å": {"Rh1–Rh(s)": [2.96, 3.0], "C18–Rh(s)": [2.18], "O19–Rh(s)": [2.15], "C20–Rh(s)": [2.17], "C22–Rh(s)": [2.15], "O27–Rh(s)": [2.1]}, "own_bonds_Å": {"Rh1–C2": 2.12, "Rh1–C5": 2.15, "C2–C5": 1.41, "Rh1–C8": 2.12, "Rh1–C11": 2.13, "C8–C11": 1.41, "C14–C18": 1.51, "Rh1–O19": 2.09, "C18–O19": 1.37, "C18–C20": 1.44, "C20–C22": 1.47, "C22–C23": 1.52, "Rh1–O27": 2.11, "C22–O27": 1.39}, "bader_charge_e": -0.38, "bader_charges_e": {"Rh1": 0.66, "C2": -0.07, "C5": -0.1, "C8": -0.07, "C11": -0.1, "C14": 0.02, "C18": 0.5, "O19": -1.01, "C20": -0.09, "C22": 0.45, "C23": 0.03, "O27": -0.99}, "work_function_eV": {"clean": 5.42, "with_it": 4.39}, "d_band_centre_of_the_bonded_atoms_when_clean_eV": -1.77, "largest_move_of_a_slab_atom_Å": 0.16, "wavenumbers_cm-1": "48 59 74 86 91 107 133 143 168 168 183 210 243 249 254 261 281 302 345 381 386 398 406 427 450 477 496 526 561 643 683 716 792 793 801 824 871 884 898 929 932 952 958 987 988 990 996 1052 1141 1178 1186 1188 1208 1216 1242 1339 1345 1375 1387 1390 1406 1411 1416 1419 1460 1481 2788 2864 2893 2929 2944 2984 3012 3023 3026 3028 3030 3066 3067 3106 3113", "poses_and_their_eV_above_it_on_the_structures_mesh": [["Rh to 2 Rh; C to 1 Rh (×3); O to 1 Rh (×2)", 0.0], ["Rh to 2 Rh; C to 1 Rh (×3); O to 1 Rh (×2)", 0.04], ["Rh to 2 Rh; C to 1 Rh (×3); O to 1 Rh (×2)", 0.38], ["Rh to 2 Rh; C to 1 Rh (×4); H to 1 Rh; O to 1 Rh", 0.41]], "structure_Å": "Rh1 0.00 0.00 2.67; C2 1.12 1.00 4.18; H3 1.14 0.46 5.12; H4 0.71 2.01 4.23; C5 1.99 0.66 3.13; H6 2.30 1.43 2.41; H7 2.69 -0.17 3.22; C8 -0.11 -1.61 4.03; H9 0.43 -1.44 4.96; H10 -1.18 -1.85 4.16; C11 0.57 -2.05 2.88; H12 0.01 -2.69 2.17; H13 1.65 -2.20 2.88; C14 -1.99 3.68 2.88; H15 -1.71 3.55 3.94; H16 -3.01 4.08 2.82; H17 -1.29 4.42 2.44; C18 -1.86 2.34 2.18; O19 -0.55 1.94 2.12; C20 -3.01 1.47 2.16; H21 -3.91 1.93 2.57; C22 -3.08 0.00 2.09; C23 -4.01 -0.67 3.09; H24 -3.58 -0.58 4.10; H25 -5.00 -0.21 3.08; H26 -4.11 -1.74 2.85; O27 -1.87 -0.68 1.98; Rh(s) -1.27 -0.27 0.00; Rh(s) 1.44 -0.21 0.04; Rh(s) -2.64 2.20 0.15; Rh(s) 0.07 2.14 0.08; Rh(s) -3.95 -0.19 0.13"}, "run_times": ["a search for a fragment's poses with the learned potential PET-MAD (127 atoms): 2,050 s on 16 vCPUs (AMD EPYC).", "relaxations with a learned potential, and not DFT (127 atoms): 41 s on one shared H100.", "rev-vdW-DF2 relaxation of a slab, 5 runs (100 to 127 atoms): 59 to 707 s each on 16 vCPUs (AMD EPYC).", "rev-vdW-DF2 single point on a slab, with a search for lower electronic states, 3 runs (100 to 127 atoms): 37 to 1,225 s each on 16 vCPUs (AMD EPYC).", "r²SCAN+rVV10 single point on a slab, with a search for lower electronic states, 2 runs (100 to 127 atoms): 352 to 568 s each on 16 vCPUs (AMD EPYC).", "optB88-vdW single point on a slab, with a search for lower electronic states, 2 runs (100 to 127 atoms): 75 to 157 s each on 16 vCPUs (AMD EPYC).", "RPBE single point on a slab, with a search for lower electronic states, 2 runs (100 to 127 atoms): 57 to 144 s each on 16 vCPUs (AMD EPYC).", "rev-vdW-DF2 force constants of an adsorbate by finite differences in the DFT code, 5 runs (127 atoms): 1,696 to 2,195 s each on 16 vCPUs (AMD EPYC)."]}